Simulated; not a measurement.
{"material": "Rh(111) on GeO₂(0001) (quartz structure)", "family": "metal films on oxides and halides", "design": {"metal": "Rh(111)", "substrate": "GeO2(0001)"}, "interface": "Rh(111) on GeO₂(0001) (quartz structure)", "metal_structure": "fcc", "model": "A clean film on a clean face, at 0 K. It is strained to a common cell with at least six of its atoms to a layer, and never to a smaller one or a multiple of that, even where the two lattices match, so it usually meets the face at many different sites. The work of adhesion is the work to part them, or twice the metal's surface energy if that is less. The contact angle follows from it by the Young–Dupré equation.", "method": "r²SCAN+rVV10 with PAW at 450 eV, in the DFT code. The learned potential PET-MAD searched for the face's reconstruction and the film's placing, and DFT relaxed the lowest that it found, with the ceramic's lower half held and the film's outer layers rigid. There is no dipole correction. Each material's crystal and surface energy, and an insulator's band edges, were calculated once beforehand, and aren't among this design's timed runs.", "check_against_measurements": {"summary": "The work of adhesion was compared with published wetting, mostly read at second hand (Harding 1970, Ogino 1973, Li 1992, Gladkikh 2015, and others). Nearly all is of liquid drops, whose works were divided by 0.78, the median ratio of the liquids' measured tensions to the calculated surface energies. On 46 pairs, changes were 0.73 J/m² off, against 0.84 for predicting none, but changes of substrate alone were no better than predicting none, and Fe, Co and Ni on silica came out about 1 J/m² too low. So the least change is supported only for a change of metal. A single contact angle, fitted to all pairs, does better, at 0.60. Pairs that reacted in the laboratory were left out, though some are allowed here, such as Ti on MgO. The angle was not scored, and the height and the barrier are unchecked. Three pairs that were found later, on Y₂O₃ and BaTiO₃, were missed by 0.4 to 0.6 J/m², and leave those figures nearly as they are. Only 16 of the listed crystals were compared, so the rest are unchecked, as are films of Sb, Bi and compounds.", "properties": {"work of adhesion": {"bar": "missed, with an error in a change of 0.73 J/m² where at most 0.45 was allowed, and 73% of signs right where 80% were needed", "least_change_taken_as_resolved": "0.8 J/m²"}}, "failed": {"a work of adhesion's change between two substrates": "an error in a change of 0.68 J/m², against a bar of 0.45 and 0.60 for predicting no change"}}, "warnings": ["A barrier below about 1 eV may be no barrier at all, since r²SCAN's Fermi level stops near its own conduction edge, which lies up to 0.8 eV below HSE06's."], "work_of_adhesion_J_per_m2": 0.49, "work_to_part_J_per_m2": 0.49, "work_to_part_before_sides_relax_J_per_m2": 0.51, "work_to_part_by_PET_MAD_J_per_m2": 0.18, "contact_angle_degrees": 145, "metal_surface_energy_J_per_m2": 2.67, "ceramic_surface_energy_mean_of_both_faces_J_per_m2": 1.03, "first_layer_above_highest_ceramic_atom_angstrom": 2.65, "first_layer_to_nearest_ceramic_atom": {"Rh–O": {"least_angstrom": 2.67, "mean_angstrom": 3.1}, "Rh–Ge": {"least_angstrom": 3.57, "mean_angstrom": 3.79}}, "in_the_top_angstrom_of_a_cell_of_the_bare_face": "3 O and 2 Ge", "area_angstrom2": 84.0, "film_principal_strains": [0.0196, 0.0196], "angle_as_laid_between_film_shortest_in_plane_bond_and_face_shortest_repeat_degrees": 13.9, "k_mesh": [3, 3, 1], "electron_barrier_with_HSE06_edges_eV": 0.58, "ceramic_HSE06_gap_on_its_mesh_eV": 5.49, "barrier_range_over_the_middle_atoms_eV": 0.17, "barrier_definition": "The bulk's HSE06 conduction edge, lined up on the electrostatic potential at the slab's middle atoms, less the slab's r²SCAN+rVV10 Fermi level. The range is the span of those atoms' line-ups. That span is between single sites of a thin, relaxed slab, and isn't the mean's error. In 173 test designs the innermost atoms alone moved the mean by at most about 0.25 eV.", "bulk_HSE06_and_r2SCAN_edges_seconds_on_16_CPUs": 22, "structure_relaxed_by_PET_MAD": {"cell_angstrom": [[-4.924, 8.528, 0.0], [-9.848, 0.0, 0.0], [0.0, 0.0, 34.712]], "elements": ["O", "O", "O", "O", "Ge", "Ge", "Ge", "Ge", "O", "O", "O", "O", "O", "O", "O", "O", "Ge", "Ge", "Ge", "Ge", "O", "O", "O", "O", "O", "O", "O", "O", "Ge", "Ge", "Ge", "Ge", "O", "O", "O", "O", "O", "O", "O", "O", "Ge", "Ge", "Ge", "Ge", "O", "O", "O", "O", "O", "O", "O", "O", "Ge", "Ge", "Ge", "Ge", "O", "O", "O", "O", "O", "O", "O", "O", "Ge", "Ge", "Ge", "Ge", "O", "O", "O", "O", "O", "O", "O", "O", "Ge", "Ge", "Ge", "Ge", "O", "O", "O", "O", "O", "O", "O", "O", "Ge", "Ge", "Ge", "Ge", "O", "O", "O", "O", "O", "O", "O", "O", "Ge", "Ge", "Ge", "Ge", "O", "O", "O", "O", "Rh", "Rh", "Rh", "Rh", "Rh", "Rh", "Rh", "Rh", "Rh", "Rh", "Rh", "Rh", "Rh", "Rh", "Rh", "Rh", "Rh", "Rh", "Rh", "Rh", "Rh", "Rh", "Rh", "Rh", "Rh", "Rh", "Rh", "Rh", "Rh", "Rh", "Rh", "Rh", "Rh", "Rh", "Rh", "Rh", "Rh", "Rh", "Rh", "Rh", "Rh", "Rh", "Rh", "Rh", "Rh", "Rh", "Rh", "Rh", "Rh", "Rh", "Rh", "Rh"], "positions_angstrom": [[-6.889, 6.509, 5.597], [-11.812, 6.509, 5.597], [-4.427, 2.244, 5.597], [-9.351, 2.244, 5.597], [-6.109, 7.956, 6.151], [-11.033, 7.956, 6.151], [-3.647, 3.692, 6.151], [-8.571, 3.692, 6.151], [-9.378, 7.963, 5.665], [-14.302, 7.963, 5.665], [-6.916, 3.699, 5.665], [-11.84, 3.699, 5.665], [-2.035, 0.789, 5.5], [-6.959, 0.789, 5.5], [-4.497, 5.053, 5.5], [-9.421, 5.053, 5.5], [-3.617, 0.853, 6.218], [-8.541, 0.853, 6.218], [-6.079, 5.117, 6.218], [-11.003, 5.117, 6.218], [-3.665, 3.722, 7.902], [-8.588, 3.722, 7.902], [-6.127, 7.986, 7.902], [-11.05, 7.986, 7.902], [-3.558, 0.937, 7.98], [-8.482, 0.937, 7.98], [-6.02, 5.201, 7.98], [-10.943, 5.201, 7.98], [-7.49, 8.366, 8.916], [-12.414, 8.366, 8.916], [-5.028, 4.102, 8.916], [-9.952, 4.102, 8.916], [-6.074, 2.77, 9.336], [-10.998, 2.77, 9.336], [-8.536, 7.034, 9.336], [-13.46, 7.034, 9.336], [-1.874, 0.345, 10.434], [-6.797, 0.345, 10.434], [-4.336, 4.609, 10.434], [-9.259, 4.609, 10.434], [-1.106, 1.858, 10.822], [-6.03, 1.858, 10.822], [-3.568, 6.122, 10.822], [-8.492, 6.122, 10.822], [-4.37, 1.641, 11.302], [-9.293, 1.641, 11.302], [-6.831, 5.905, 11.302], [-11.755, 5.905, 11.302], [-1.908, 2.592, 12.193], [-6.832, 2.592, 12.193], [-4.37, 6.856, 12.193], [-9.293, 6.856, 12.193], [-3.562, 2.358, 12.684], [-8.486, 2.358, 12.684], [-6.024, 6.622, 12.684], [-10.948, 6.622, 12.684], [-4.115, 3.92, 13.239], [-8.995, 3.924, 13.283], [-6.61, 8.164, 13.256], [-11.477, 8.191, 13.252], [-3.753, 1.319, 14.096], [-8.688, 1.292, 14.077], [-6.217, 5.572, 14.093], [-11.125, 5.579, 14.09], [-7.679, 8.512, 14.58], [-12.572, 8.518, 14.562], [-5.197, 4.246, 14.56], [-10.088, 4.282, 14.588], [-6.098, 2.807, 14.987], [-11.043, 2.869, 14.972], [-8.664, 7.153, 15.08], [-13.459, 7.063, 14.964], [-1.939, 0.406, 16.078], [-6.918, 0.416, 16.109], [-4.419, 4.653, 16.087], [-9.373, 4.717, 16.144], [-1.316, 1.983, 16.444], [-6.242, 1.972, 16.492], [-3.745, 6.211, 16.458], [-8.763, 6.29, 16.574], [-4.854, 1.585, 17.517], [-9.7, 1.714, 17.389], [-7.308, 6.035, 17.542], [-12.177, 5.887, 17.471], [-2.357, 2.908, 17.512], [-7.192, 3.034, 17.521], [-4.757, 7.214, 17.479], [-9.743, 7.21, 17.72], [-4.863, 1.502, 19.255], [-9.761, 1.548, 19.121], [-7.331, 5.809, 19.267], [-12.273, 5.769, 19.207], [-5.7, 2.859, 19.971], [-10.616, 2.867, 19.882], [-8.205, 7.047, 20.16], [-13.108, 7.131, 19.918], [-5.628, 0.104, 19.981], [-0.754, 0.12, 19.668], [-8.127, 4.351, 19.789], [-3.227, 4.323, 19.751], [-9.798, 7.162, 19.455], [-4.847, 7.205, 19.205], [-7.283, 2.941, 19.249], [-2.385, 2.895, 19.243], [-8.146, 1.513, 19.748], [-3.233, 1.497, 19.847], [-10.715, 5.781, 19.983], [-5.697, 5.816, 19.828], [-21.375, 13.274, 22.784], [-19.49, 11.323, 22.768], [-17.584, 9.37, 22.751], [-20.618, 15.915, 22.781], [-18.729, 13.933, 22.776], [-24.022, 12.612, 22.766], [-22.15, 10.648, 22.776], [-20.251, 8.695, 22.735], [-23.256, 15.257, 22.734], [-16.825, 11.973, 22.781], [-24.791, 10.006, 22.783], [-27.834, 16.556, 22.751], [-25.915, 14.586, 22.745], [-21.762, 14.816, 24.895], [-19.868, 12.848, 24.901], [-17.985, 10.882, 24.885], [-16.09, 8.91, 24.891], [-19.109, 15.466, 24.891], [-24.398, 14.171, 24.877], [-22.516, 12.188, 24.891], [-20.627, 10.214, 24.89], [-23.662, 16.785, 24.877], [-27.059, 13.508, 24.891], [-25.168, 11.54, 24.894], [-23.276, 9.553, 24.887], [-26.3, 16.119, 24.88], [-22.14, 16.344, 27.025], [-20.246, 14.376, 27.025], [-18.352, 12.408, 27.025], [-16.458, 10.44, 27.025], [-14.565, 8.472, 27.025], [-24.791, 15.688, 27.025], [-22.897, 13.72, 27.025], [-21.004, 11.752, 27.025], [-19.11, 9.784, 27.025], [-27.442, 15.032, 27.025], [-25.548, 13.064, 27.025], [-23.655, 11.096, 27.025], [-21.761, 9.128, 27.025], [-21.382, 13.283, 29.212], [-19.488, 11.315, 29.212], [-17.595, 9.347, 29.212], [-20.625, 15.907, 29.212], [-18.731, 13.939, 29.212], [-24.034, 12.627, 29.212], [-22.14, 10.659, 29.212], [-20.246, 8.691, 29.212], [-23.276, 15.251, 29.212], [-16.837, 11.971, 29.212], [-24.791, 10.003, 29.212], [-27.821, 16.563, 29.212], [-25.927, 14.595, 29.212]]}, "structure_relaxed_by_DFT": {"cell_angstrom": [[-4.924, 8.528, 0.0], [-9.848, 0.0, 0.0], [0.0, 0.0, 34.712]], "elements": ["O", "O", "O", "O", "Ge", "Ge", "Ge", "Ge", "O", "O", "O", "O", "O", "O", "O", "O", "Ge", "Ge", "Ge", "Ge", "O", "O", "O", "O", "O", "O", "O", "O", "Ge", "Ge", "Ge", "Ge", "O", "O", "O", "O", "O", "O", "O", "O", "Ge", "Ge", "Ge", "Ge", "O", "O", "O", "O", "O", "O", "O", "O", "Ge", "Ge", "Ge", "Ge", "O", "O", "O", "O", "O", "O", "O", "O", "Ge", "Ge", "Ge", "Ge", "O", "O", "O", "O", "O", "O", "O", "O", "Ge", "Ge", "Ge", "Ge", "O", "O", "O", "O", "O", "O", "O", "O", "Ge", "Ge", "Ge", "Ge", "O", "O", "O", "O", "O", "O", "O", "O", "Ge", "Ge", "Ge", "Ge", "O", "O", "O", "O", "Rh", "Rh", "Rh", "Rh", "Rh", "Rh", "Rh", "Rh", "Rh", "Rh", "Rh", "Rh", "Rh", "Rh", "Rh", "Rh", "Rh", "Rh", "Rh", "Rh", "Rh", "Rh", "Rh", "Rh", "Rh", "Rh", "Rh", "Rh", "Rh", "Rh", "Rh", "Rh", "Rh", "Rh", "Rh", "Rh", "Rh", "Rh", "Rh", "Rh", "Rh", "Rh", "Rh", "Rh", "Rh", "Rh", "Rh", "Rh", "Rh", "Rh", "Rh", "Rh"], "positions_angstrom": [[-6.889, 6.509, 5.597], [-11.812, 6.509, 5.597], [-4.427, 2.244, 5.597], [-9.351, 2.244, 5.597], [-6.109, 7.956, 6.151], [-11.033, 7.956, 6.151], [-3.647, 3.692, 6.151], [-8.571, 3.692, 6.151], [-9.378, 7.963, 5.665], [-14.302, 7.963, 5.665], [-6.916, 3.699, 5.665], [-11.84, 3.699, 5.665], [-2.035, 0.789, 5.5], [-6.959, 0.789, 5.5], [-4.497, 5.053, 5.5], [-9.421, 5.053, 5.5], [-3.617, 0.853, 6.218], [-8.541, 0.853, 6.218], [-6.079, 5.117, 6.218], [-11.003, 5.117, 6.218], [-3.665, 3.722, 7.902], [-8.588, 3.722, 7.902], [-6.127, 7.986, 7.902], [-11.05, 7.986, 7.902], [-3.558, 0.937, 7.98], [-8.482, 0.937, 7.98], [-6.02, 5.201, 7.98], [-10.943, 5.201, 7.98], [-7.49, 8.366, 8.916], [-12.414, 8.366, 8.916], [-5.028, 4.102, 8.916], [-9.952, 4.102, 8.916], [-6.074, 2.77, 9.336], [-10.998, 2.77, 9.336], [-8.536, 7.034, 9.336], [-13.46, 7.034, 9.336], [-1.874, 0.345, 10.434], [-6.797, 0.345, 10.434], [-4.336, 4.609, 10.434], [-9.259, 4.609, 10.434], [-1.106, 1.858, 10.822], [-6.03, 1.858, 10.822], [-3.568, 6.122, 10.822], [-8.492, 6.122, 10.822], [-4.37, 1.641, 11.302], [-9.293, 1.641, 11.302], [-6.831, 5.905, 11.302], [-11.755, 5.905, 11.302], [-1.908, 2.592, 12.193], [-6.832, 2.592, 12.193], [-4.37, 6.856, 12.193], [-9.293, 6.856, 12.193], [-3.562, 2.358, 12.684], [-8.486, 2.358, 12.684], [-6.024, 6.622, 12.684], [-10.948, 6.622, 12.684], [-4.132, 3.916, 13.22], [-9.011, 3.92, 13.264], [-6.622, 8.16, 13.24], [-11.493, 8.186, 13.234], [-3.766, 1.298, 14.065], [-8.701, 1.272, 14.045], [-6.234, 5.549, 14.058], [-11.144, 5.553, 14.056], [-7.69, 8.5, 14.586], [-12.586, 8.504, 14.564], [-5.213, 4.23, 14.56], [-10.103, 4.266, 14.591], [-6.115, 2.793, 14.966], [-11.043, 2.844, 14.955], [-8.673, 7.137, 15.056], [-13.479, 7.054, 14.94], [-1.936, 0.406, 16.054], [-6.913, 0.414, 16.078], [-4.418, 4.651, 16.054], [-9.378, 4.719, 16.115], [-1.307, 1.98, 16.46], [-6.242, 1.972, 16.499], [-3.752, 6.212, 16.46], [-8.771, 6.292, 16.58], [-4.834, 1.579, 17.471], [-9.684, 1.691, 17.368], [-7.307, 6.014, 17.504], [-12.17, 5.881, 17.424], [-2.352, 2.911, 17.496], [-7.205, 3.024, 17.504], [-4.778, 7.207, 17.454], [-9.761, 7.214, 17.687], [-4.848, 1.512, 19.227], [-9.744, 1.558, 19.12], [-7.331, 5.823, 19.25], [-12.263, 5.783, 19.178], [-5.664, 2.893, 19.921], [-10.592, 2.898, 19.852], [-8.19, 7.088, 20.108], [-13.089, 7.162, 19.862], [-5.652, 0.123, 19.923], [-0.762, 0.133, 19.634], [-8.141, 4.365, 19.75], [-3.24, 4.342, 19.702], [-9.798, 7.179, 19.443], [-4.847, 7.214, 19.197], [-7.27, 2.955, 19.253], [-2.375, 2.91, 19.246], [-8.123, 1.512, 19.728], [-3.213, 1.488, 19.804], [-10.697, 5.773, 19.932], [-5.689, 5.809, 19.79], [-21.375, 13.279, 22.77], [-19.494, 11.324, 22.756], [-17.59, 9.36, 22.746], [-20.617, 15.913, 22.769], [-18.73, 13.932, 22.763], [-24.028, 12.62, 22.752], [-22.15, 10.653, 22.765], [-20.254, 8.695, 22.739], [-23.257, 15.257, 22.733], [-16.833, 11.971, 22.772], [-24.792, 10.002, 22.769], [-27.823, 16.557, 22.746], [-25.92, 14.582, 22.746], [-21.758, 14.812, 24.892], [-19.863, 12.846, 24.9], [-17.976, 10.878, 24.884], [-16.084, 8.91, 24.891], [-19.106, 15.469, 24.888], [-24.401, 14.162, 24.876], [-22.517, 12.188, 24.887], [-20.623, 10.22, 24.888], [-23.656, 16.783, 24.874], [-27.06, 13.505, 24.891], [-25.163, 11.536, 24.893], [-23.276, 9.556, 24.889], [-26.3, 16.121, 24.878], [-22.138, 16.344, 27.002], [-20.244, 14.376, 27.002], [-18.35, 12.408, 27.002], [-16.456, 10.44, 27.002], [-14.563, 8.472, 27.002], [-24.789, 15.688, 27.002], [-22.895, 13.72, 27.002], [-21.002, 11.752, 27.002], [-19.108, 9.784, 27.002], [-27.44, 15.032, 27.002], [-25.546, 13.064, 27.002], [-23.653, 11.096, 27.002], [-21.759, 9.128, 27.002], [-21.38, 13.282, 29.189], [-19.486, 11.314, 29.189], [-17.593, 9.346, 29.189], [-20.623, 15.906, 29.189], [-18.729, 13.938, 29.189], [-24.032, 12.626, 29.189], [-22.138, 10.658, 29.189], [-20.244, 8.69, 29.189], [-23.274, 15.25, 29.189], [-16.835, 11.97, 29.189], [-24.789, 10.002, 29.189], [-27.819, 16.562, 29.189], [-25.925, 14.594, 29.189]]}, "notes_on_the_results": {"warnings": ["The ceramic's highest atom, from which the height is taken, is one O that stands 0.22 Å higher than the top of the bare face. It needn't have risen alone."]}, "run_times": ["search of a film's placings with PET-MAD (160 atoms): 120 s on 16 vCPUs (AMD EPYC).", "r²SCAN+rVV10 relaxation of a slab, 5 runs (52 to 160 atoms): 54 to 671 s each on 16 vCPUs (AMD EPYC, Intel Xeon).", "r²SCAN+rVV10 levels of a slab (160 atoms): 374 s on 16 vCPUs (Intel Xeon)."]}